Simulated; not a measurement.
{"material": "amorphous SiO₂/largely crystalline HfO₂ with an oxide layer of Mg, at 3.6×10¹⁴ cations/cm²", "family": "thinner and thicker dipole layers between amorphous silica and largely crystalline hafnia", "design": {"dopant": "Mg", "codopant": null, "share": 50, "cations": 4}, "added_cations_1e14_per_cm2": {"Mg": 3.63}, "method": "Learned potentials made this structure. NEP89 quenched the two films, and PET-MAD relaxed them, and then, with every mass set to 25 u, melted the middle of the stack at 5000 K, held it at 3200 K for 4.5 ps, cooled it to 1400 K in 9 ps and then to 100 K, and relaxed it. r²SCAN at 500 eV (PAW, Γ point, dipole correction) then relaxed it for up to 12 steps, towards 0.12 eV/Å. Atoms tagged 0 stayed where the potentials put them, and those tagged 2 moved as one body. The undoped stacks' and crystalline oxides' values were calculated beforehand in the DFT code, with the same PAW files. A threshold shift is the vacuum step of a blank, which is the same stack with a layer of HfO₂, less this stack's. The blank's layer has as many cations as this one. What HSE06 adds to the blank is taken from a blank with eight. No cell was tested for whether bonds still join the silica to the hafnia.", "check_against_measurements": "At this dose the method failed its check. With La, Al and Y, mean shifts from the blank were 0.165 V off, where predicting no shift gives 0.166, though the three came out in the measured order. From the stack with no layer, which wasn't the check's zero, they were 0.05 V off. The measured values were interpolated or scaled from other doses, and the other elements and quantities are unchecked at this one. Measured with Mg alone, in other stacks: −0.2 V (Ritzenthaler et al., ICICDT 2015) and −0.5 V (Sato et al., VLSI Symposium 2008), both at unknown doses.", "limits": "There is no silicon channel, gate metal or fixed charge, and the layer was put at the interface by hand. The potentials have no explicit long-range electrostatics. PET-MAD's energies favour large dipoles more than r²SCAN's do, so it probably exaggerates differences between layers. The slab's free faces can set its gap. The melt's height is fixed by an assumed volume for each oxide, which the added thickness mostly repeats.", "note": "This is one small glass. Its step scatters from glass to glass by 0.6 to 1.2 V, depending on the layer, so only the mean of many is a prediction. A state's shares are as the DFT code divides it among the atoms, and another division would give other shares.", "zero_of_the_shifts": "The blank only adds HfO₂ to HfO₂, which should shift nothing, yet its vacuum step lies 0.21 ± 0.05 V from that of the stack with no layer, for an unknown cause. So the zero of these shifts is unsure by about that much, and those from the blank were mostly more negative than the measured ones.", "threshold_shift_of_all_cells_V": {"mean": -0.235, "standard_error": 0.078, "cells": 127, "mean_from_the_stack_with_no_layer": -0.021}, "r2SCAN": {"vacuum_step_hafnia_less_silica_eV": -1.811, "slab_gap_eV": 3.815, "highest_filled_state_shares": {"Si": 0.04, "O": 0.94, "Hf": 0.0, "Mg": 0.01}, "lowest_empty_state_shares": {"Si": 0.01, "O": 0.47, "Hf": 0.5, "Mg": 0.02}, "threshold_shift_V": 0.266, "largest_force_left_eV_per_angstrom": 0.076, "dopants": {"Mg": {"effective_coordination_number": 4.5, "oxygen_bond_angstrom": 2.052, "share_of_its_oxygens_on_Si": 0.53, "share_of_its_oxygens_on_Hf": 0.68}}, "Si_O_Si_bridges": 43, "oxygens_on_one_Si": 10, "O_O_bonds": 0}, "structure_from_the_learned_potentials": {"cell_angstrom": [10.5, 10.5, 27.0], "elements": "Si O Si Si Si O O O O Si O O Si O O O O O Si O O Si O O Si Si O Si O Si O O O O Si O O Si O Si O O O Si Si O Si Si Si O Si O O O Si O O O O O O O O Si O O O O O Si O O O Hf Hf Hf Hf Hf Hf O Hf O Hf O O O O O Hf Hf O O O O Hf O O O Hf O O O O O Hf O O O O Hf Hf Hf Hf O O O O O O O O Hf O Hf O O O Hf O O O O Hf O O O O Hf O Hf O O Hf O Mg O Mg O Mg O O Mg", "tags": "11110110001110111110001100100110001001000111100100111100011001000011011112122121111121212221122221111212121121221211221111211221112211222222122211111111", "positions_angstrom": [[8.78, 7.808, 13.465], [8.761, 0.064, 12.537], [5.986, 7.381, 12.858], [0.88, 7.656, 9.871], [8.864, 7.868, 6.314], [10.235, 2.04, 11.751], [1.402, 6.261, 10.562], [5.533, 2.681, 6.652], [7.373, 4.471, 6.012], [2.384, 2.802, 8.867], [1.434, 8.734, 11.039], [9.395, 4.034, 10.279], [4.932, 4.765, 11.738], [10.433, 10.126, 8.542], [4.393, 10.015, 10.353], [8.779, 1.044, 9.835], [6.887, 8.242, 9.93], [3.231, 1.736, 9.725], [8.159, 7.478, 9.379], [9.747, 3.645, 5.363], [7.304, 3.575, 8.456], [9.928, 2.061, 5.743], [5.271, 3.262, 12.291], [10.149, 7.979, 12.686], [4.35, 5.27, 8.771], [6.373, 3.944, 7.162], [1.086, 5.615, 13.239], [0.784, 9.171, 7.53], [3.167, 4.187, 8.652], [1.867, 5.381, 11.841], [1.424, 3.873, 11.531], [6.188, 0.344, 5.633], [8.029, 0.079, 7.478], [1.421, 7.861, 8.216], [0.194, 3.2, 10.751], [2.064, 2.247, 7.404], [4.922, 0.519, 7.985], [6.124, 1.998, 11.659], [10.311, 8.581, 6.393], [8.949, 4.845, 6.144], [3.718, 6.763, 8.851], [3.225, 1.124, 15.717], [7.452, 7.976, 12.594], [8.519, 4.543, 9.015], [4.582, 0.912, 9.492], [1.906, 10.106, 6.847], [2.13, 1.106, 6.27], [8.85, 1.224, 11.479], [5.07, 1.144, 6.485], [5.334, 5.141, 7.503], [4.694, 9.906, 12.002], [5.993, 5.723, 12.611], [5.754, 1.82, 10.096], [7.853, 5.886, 9.569], [7.746, 10.481, 5.872], [3.649, 1.097, 5.687], [9.071, 6.394, 5.639], [5.183, 4.89, 10.164], [6.602, 3.576, 15.938], [9.815, 1.931, 7.372], [0.899, 1.515, 5.272], [5.828, 0.531, 12.303], [9.45, 4.824, 7.701], [9.256, 0.728, 8.311], [8.181, 7.773, 7.799], [7.981, 8.925, 5.433], [4.993, 8.264, 11.912], [8.835, 8.724, 14.825], [8.751, 1.072, 5.155], [1.102, 8.738, 12.669], [9.743, 7.682, 9.867], [0.884, 2.745, 9.399], [3.506, 3.475, 16.284], [7.009, 9.184, 21.416], [5.131, 2.238, 16.558], [8.759, 6.6, 20.317], [5.256, 1.349, 20.314], [5.045, 7.424, 16.267], [5.257, 6.598, 20.318], [0.422, 3.808, 15.95], [8.469, 7.578, 16.543], [3.453, 6.154, 16.193], [8.564, 2.49, 16.131], [5.239, 3.708, 18.035], [1.756, 10.479, 21.785], [6.621, 8.632, 16.903], [0.012, 5.192, 19.837], [3.634, 8.765, 16.131], [0.008, 9.187, 21.416], [1.757, 6.599, 20.321], [0.004, 10.441, 19.832], [1.057, 9.307, 16.34], [3.63, 10.202, 13.117], [3.505, 10.436, 19.83], [0.008, 3.935, 21.418], [7.008, 2.462, 20.026], [1.755, 2.785, 21.842], [5.256, 6.315, 18.128], [7.119, 10.396, 17.73], [7.027, 1.099, 16.061], [8.932, 9.124, 17.706], [8.759, 8.036, 21.844], [8.744, 6.343, 18.181], [5.257, 10.477, 21.787], [0.092, 5.066, 17.761], [0.008, 7.717, 20.026], [10.373, 6.397, 16.102], [8.767, 3.675, 14.479], [8.755, 10.478, 21.791], [2.602, 9.861, 14.798], [8.759, 1.349, 20.316], [3.508, 9.185, 21.415], [1.81, 2.404, 16.554], [1.757, 8.039, 21.845], [5.412, 1.014, 18.096], [5.551, 7.512, 14.371], [7.009, 10.435, 19.831], [3.507, 7.711, 20.029], [1.684, 6.394, 18.148], [1.512, 1.194, 18.093], [2.115, 8.062, 13.751], [6.895, 4.878, 17.744], [0.007, 2.469, 20.023], [3.485, 4.936, 17.761], [8.646, 6.255, 14.014], [7.008, 7.712, 20.027], [8.754, 5.227, 21.788], [0.006, 10.423, 17.606], [8.754, 1.17, 18.09], [0.961, 10.19, 13.45], [5.258, 2.785, 21.84], [3.504, 5.184, 19.835], [10.252, 5.082, 14.516], [8.744, 3.878, 17.568], [7.005, 5.186, 19.832], [3.506, 2.462, 20.027], [5.255, 5.226, 21.79], [3.506, 3.933, 21.418], [8.759, 2.786, 21.844], [1.755, 1.351, 20.313], [3.47, 5.345, 12.103], [5.258, 8.036, 21.841], [7.008, 3.933, 21.416], [1.757, 5.228, 21.797], [7.134, 4.91, 14.431], [10.189, 1.161, 15.859], [1.903, 7.474, 16.418], [1.731, 3.831, 18.061], [4.987, 8.04, 9.682], [7.002, 6.134, 16.139], [7.667, 2.333, 11.825], [9.714, 10.484, 14.186]]}, "structure_after_r2SCAN": {"cell_angstrom": [10.5, 10.5, 27.0], "elements": "Si O Si Si Si O O O O Si O O Si O O O O O Si O O Si O O Si Si O Si O Si O O O O Si O O Si O Si O O O Si Si O Si Si Si O Si O O O Si O O O O O O O O Si O O O O O Si O O O Hf Hf Hf Hf Hf Hf O Hf O Hf O O O O O Hf Hf O O O O Hf O O O Hf O O O O O Hf O O O O Hf Hf Hf Hf O O O O O O O O Hf O Hf O O O Hf O O O O Hf O O O O Hf O Hf O O Hf O Mg O Mg O Mg O O Mg", "tags": "11110110001110111110001100100110001001000111100100111100011001000011011112122121111121212221122221111212121121221211221111211221112211222222122211111111", "positions_angstrom": [[8.609, 7.913, 13.317], [8.659, -0.013, 12.423], [5.846, 7.435, 12.756], [0.861, 7.594, 9.84], [8.864, 7.868, 6.314], [10.16, 1.995, 11.749], [1.335, 6.138, 10.437], [5.533, 2.681, 6.652], [7.373, 4.471, 6.012], [2.384, 2.802, 8.867], [1.44, 8.592, 11.067], [9.379, 4.001, 10.276], [4.857, 4.765, 11.716], [10.433, 10.126, 8.542], [4.334, 10.026, 10.288], [8.734, 1.077, 9.8], [6.858, 8.248, 9.876], [3.227, 1.753, 9.739], [8.144, 7.476, 9.37], [9.747, 3.645, 5.363], [7.304, 3.575, 8.456], [9.928, 2.061, 5.743], [5.207, 3.27, 12.289], [10.017, 7.988, 12.597], [4.35, 5.27, 8.771], [6.373, 3.944, 7.162], [0.958, 5.678, 13.106], [0.784, 9.171, 7.53], [3.167, 4.187, 8.652], [1.788, 5.332, 11.766], [1.384, 3.792, 11.58], [6.188, 0.344, 5.633], [8.029, 0.079, 7.478], [1.421, 7.861, 8.216], [0.163, 3.145, 10.756], [2.064, 2.247, 7.404], [4.922, 0.519, 7.985], [6.045, 1.985, 11.67], [10.311, 8.581, 6.393], [8.949, 4.845, 6.144], [3.718, 6.763, 8.851], [3.042, 1.28, 15.55], [7.285, 8.06, 12.446], [8.516, 4.541, 9.014], [4.568, 0.93, 9.475], [1.906, 10.106, 6.847], [2.13, 1.106, 6.27], [8.771, 1.2, 11.434], [5.07, 1.144, 6.485], [5.334, 5.141, 7.503], [4.556, 9.886, 11.929], [5.868, 5.766, 12.595], [5.743, 1.816, 10.096], [7.859, 5.884, 9.59], [7.746, 10.481, 5.872], [3.649, 1.097, 5.687], [9.071, 6.394, 5.639], [5.173, 4.872, 10.159], [6.394, 3.682, 15.76], [9.815, 1.931, 7.372], [0.899, 1.515, 5.272], [5.653, 0.537, 12.312], [9.45, 4.824, 7.701], [9.256, 0.728, 8.311], [8.181, 7.773, 7.799], [7.981, 8.925, 5.433], [4.842, 8.245, 11.771], [8.653, 8.824, 14.674], [8.751, 1.072, 5.155], [0.987, 8.698, 12.662], [9.73, 7.68, 9.848], [0.886, 2.724, 9.414], [3.275, 3.62, 16.097], [6.779, 9.313, 21.208], [4.899, 2.37, 16.369], [8.529, 6.729, 20.11], [5.026, 1.477, 20.107], [4.829, 7.556, 16.111], [5.026, 6.727, 20.111], [0.211, 3.959, 15.769], [8.233, 7.703, 16.375], [3.261, 6.275, 15.968], [8.339, 2.6, 15.96], [5.005, 3.833, 17.844], [1.525, 10.608, 21.578], [6.408, 8.746, 16.758], [-0.218, 5.32, 19.63], [3.46, 8.927, 16.035], [-0.222, 9.316, 21.209], [1.526, 6.727, 20.114], [-0.226, 10.57, 19.625], [0.849, 9.456, 16.164], [3.445, 10.117, 13.009], [3.275, 10.565, 19.623], [-0.222, 4.064, 21.211], [6.778, 2.59, 19.819], [1.525, 2.914, 21.635], [5.028, 6.437, 17.937], [6.898, 10.525, 17.529], [6.814, 1.202, 15.859], [8.716, 9.273, 17.497], [8.528, 8.165, 21.636], [8.53, 6.473, 17.987], [5.026, 10.606, 21.58], [-0.124, 5.212, 17.557], [-0.222, 7.846, 19.819], [10.142, 6.52, 15.894], [8.574, 3.777, 14.31], [8.525, 10.606, 21.584], [2.434, 10.012, 14.73], [8.528, 1.478, 20.109], [3.278, 9.314, 21.208], [1.581, 2.562, 16.379], [1.527, 8.167, 21.638], [5.194, 1.148, 17.898], [5.38, 7.705, 14.233], [6.779, 10.564, 19.624], [3.276, 7.84, 19.822], [1.468, 6.516, 17.906], [1.3, 1.329, 17.903], [1.86, 8.062, 13.896], [6.662, 4.988, 17.552], [-0.223, 2.598, 19.816], [3.249, 5.084, 17.552], [8.436, 6.358, 13.86], [6.778, 7.84, 19.82], [8.524, 5.356, 21.581], [-0.206, 10.559, 17.42], [8.528, 1.313, 17.889], [0.839, 10.207, 13.311], [5.027, 2.914, 21.633], [3.273, 5.313, 19.628], [10.038, 5.194, 14.318], [8.516, 4.01, 17.369], [6.775, 5.314, 19.625], [3.276, 2.591, 19.82], [5.025, 5.355, 21.583], [3.276, 4.062, 21.211], [8.529, 2.915, 21.637], [1.524, 1.479, 20.106], [3.387, 5.322, 12.058], [5.028, 8.165, 21.634], [6.777, 4.062, 21.209], [1.527, 5.357, 21.59], [6.956, 4.996, 14.29], [10.0, 1.299, 15.681], [1.65, 7.546, 15.998], [1.505, 3.954, 17.884], [4.966, 8.08, 9.599], [6.774, 6.246, 15.958], [7.592, 2.287, 11.849], [9.61, 10.541, 14.083]]}, "run_times": ["melt and quench of 2 cells with the learned potential PET-MAD, 64 runs (152 atoms): 2,771 to 5,399 s each on 4 vCPUs (AMD EPYC, Intel Xeon).", "r²SCAN relaxation, 128 runs (152 atoms): 72 to 537 s each on 16 vCPUs (AMD EPYC, Intel Xeon).", "HSE06 single point, 4 runs (152 atoms): 340 to 747 s each on 16 vCPUs (AMD EPYC, Intel Xeon)."]}